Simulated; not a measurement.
{"formula": "WMoSe4", "space_group": "P-6m2", "property": "point defect", "of": {"defect": "Se on Mo's site"}, "method": {"name": "HSE06 supercell at one k-point, with the atoms held where r²SCAN+rVV10 left them after a search in PBEsol, and corrected for its size", "program": "VASP 6.6.1, with our DFT code for the band gap and the permittivities, and pydefect 0.10.1 for the correction", "known_error": "This sort of defect wasn't checked systematically, but donors' levels deeper than 0.1 eV were 0.3 eV from measured ones on average, and anion vacancies' 0.5 eV."}, "notes": ["Charges from +2 to −2 were calculated, in a supercell of 54 atoms whose images lie 9.9 Å apart. There, at one mean-value k-point, away from Γ, VASP relaxed 18 defect structures with PBEsol, and then, with r²SCAN+rVV10, the best at each charge that the defect held. A relaxation stops, often at its first step in the second functional, once it is predicted to gain under 4 meV more in the first or 8 meV in the second, and that gain is counted. One that runs out of steps may have up to 50 meV left. The size correction (after Kumagai and Oba) uses a static permittivity of 6.6 to 15.5 by axis.", "Only the nearest neighbours are listed, so longer bonds may be left out."], "caution": "Some of these results are doubtful; see the notes after them.", "structure": {"cell": {"a": 3.305, "c": 13.125}, "sites": [["W", "1a", 0, 0, 0], ["Mo", "1d", "1/3", "2/3", 0.5], ["Se", "2h", "1/3", "2/3", 0.1267], ["Se", "2i", "2/3", "1/3", 0.3737]], "relaxed_in": "r²SCAN+rVV10", "starting_structure": "a calculated one from the Open Quantum Materials Database"}, "values": {"host_band_gap_eV": 1.42, "stable_charges": [0, -1], "further_charges_may_be_stable": true, "transition_levels": [{"charges": "0/-1", "above_valence_band_eV": 0.67, "below_conduction_band_eV": 0.75}]}, "ground_state": {"method": "r²SCAN+rVV10", "program": "our DFT code", "energy_above_hull_meV_per_atom": 3, "magnetic_order": "none"}, "notes_on_the_results": {"notes": ["VASP then ran HSE06 on four of the defect's structures and on the perfect cell, with the atoms held. Those are the states that were stable in r²SCAN or might become so, and the hybrid hasn't tested any other charge. The valence-band top is the perfect cell's highest level, moved by r²SCAN's step from its k-point to the true top, and the gap of 1.4 eV is HSE06's by our DFT code. These values leave out spin–orbit coupling, which narrows the ground state's gap by 0.07 eV.", "A charge of +1 isn't counted, since its last carriers may belong to the host, and stay near the defect only in so small a cell. But it may be a real state of the defect.", "As the Fermi level rises through the gap, the defect's charge seems to go from +1 to 0, then −1. (+1/0) isn't settled, and came out 0.06 eV above the valence-band top and 1.36 eV below the conduction-band bottom. (0/−1) lies 0.67 eV above the valence-band top and 0.75 eV below the conduction-band bottom.", "Counting from the valence-band top, the study from r²SCAN+rVV10's energies, in the same gap, has (0/−1) at 0.63 eV; (−1/−2) at 1.29 eV.", "At a charge of +1, with one unpaired electron and 78% of the atoms' spin on three Mo and two Se, it has 4 Se at 2.53 Å and 2 Mo at 2.73 Å, where Mo had 6 Se at 2.53 Å (of which 2 Se are now 3.08 to 3.19 Å away), and lies 0.6 Å off the site. At a charge of 0, it has 4 Se at 2.52 Å and 2 Mo at 2.74 Å, where Mo had 6 Se at 2.53 Å (of which 2 Se are now 3.14 to 3.17 Å away), and lies 0.7 Å off the site. At a charge of −1, with one unpaired electron and 64% of the atoms' spin on two Mo, it has 4 Se at 2.52 Å and 2 Mo at 2.75 Å, where Mo had 6 Se at 2.53 Å (of which 2 Se are now 3.17 Å away), and lies 0.7 Å off the site.", "The remaining notes are on the crystal's structure and ground state.", "The crystal's relaxation began in space group Amm2 with 6 atoms in the primitive cell, and ended within 0.03 Å of the higher symmetry of space group P-6m2.", "At its size, the gap in r²SCAN+rVV10 is typically 20 to 40% too narrow, by our tests, and can be under half the real one."]}, "run_times": {"this_property": ["Our DFT code, r²SCAN single point, 2 runs (6 atoms): 6 s (96 k-points) and 13 s (363 k-points) on 4 vCPUs (AMD EPYC).", "Our DFT code, r²SCAN single point with band energies, 4 runs (6 atoms): from 12 s (96 k-points, bands at 131 k-points) to 16 s (96 k-points, bands at 56 k-points) on 4 vCPUs (AMD EPYC), summing to 55 s.", "Our DFT code, HSE06 single point with band energies (6 atoms, 128 k-points, bands at 4 k-points): 72 s on 16 vCPUs (AMD EPYC).", "Our DFT code, r²SCAN DFPT Γ-point phonons, permittivity and Born charges with their ground state (6 atoms, 200 k-points, further k-points of its own for the field's response): 44 s on 16 vCPUs (AMD EPYC).", "pydefect, finite-size charge corrections, 19 runs: 2 to 3 s each on 4 vCPUs, summing to 44 s.", "Its runs, timed or not, include those on the perfect crystal, and the semilocal search for the defect's structures."]}}